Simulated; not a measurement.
{"formula": "NiBi", "space_group": "P6_3/mmc", "property": "electron–phonon coupling and superconductivity", "method": {"name": "Harmonic phonons and their coupling to the electrons by linear response in r²SCAN, without spin–orbit coupling, and then the isotropic Eliashberg equations, with an assumed μ* of 0.13, the conventional value (arXiv:cond-mat/9604124), which we take at the phonons' root mean square energy", "program": "dft", "known_error": "In our tests on 39 superconductors it gave 0.3 to 5.5 times the measured transition temperature, and typically 1.3 times, on 20 its λ was typically 1.5 times the value inferred from experiment, and a few metals that hardly superconduct, or don't, got transitions of up to 12 K."}, "notes": ["The mesh of phonons stands for a supercell 12 Å wide. The electrons' smearing of 0.4 eV, with which the phonons were calculated, can hide a weak charge-density wave. For the sums over the Fermi surface, the phonons and their coupling were interpolated onto a much denser mesh.", "The anisotropic transition temperature is from equations that let the gap vary over the Fermi surface, and follow the density of states away from the Fermi level.", "Spin–orbit coupling is left out, which may matter with Bi.", "A transition temperature of zero means that none was found down to 0.1 K."], "caution": "Some of these results are doubtful; see the notes after them.", "structure": {"cell": {"a": 4.116, "c": 5.242}, "sites": [["Ni", "2a", 0, 0, 0], ["Bi", "2c", "1/3", "2/3", 0.25]], "relaxed_in": "r²SCAN", "starting_structure": "a calculated one from the Materials Project"}, "values": {"electron_phonon_coupling_lambda": 0.35, "lambda_by_the_element_that_moves": {"Ni": 0.15, "Bi": 0.2}, "three_lowest_branches_share_of_lambda_percent": 36, "most_strongly_coupled_share_of_the_zone_that_gives_half_of_lambda_percent": 41, "superconducting_temperature_K": 0.0, "superconducting_temperature_at_other_mu_star_K": {"0.10": 0.23, "0.16": 0}, "superconducting_temperature_anisotropic_K": 0.14, "sommerfeld_coefficient_with_phonon_enhancement_mJ_per_K2_per_mol_of_formula_units": 4.2, "states_of_both_spins_at_fermi_level_per_eV_per_atom": 0.66, "plasma_energy_eV": 6.4, "root_mean_square_fermi_speed_1e6_m_per_s": 0.68, "coupling_weighted_logarithmic_mean_phonon_energy_meV": 11, "coupling_weighted_root_mean_square_phonon_energy_meV": 14, "lambda_times_mean_square_phonon_energy_meV2": 68, "phonon_energy_below_which_half_of_lambda_lies_meV": 12, "highest_phonon_energy_meV": 26}, "measured": ["Measured: superconducting temperature 4.26 K (NiAs type).", "Measured: superconducting temperature 4.25 K (B8_1)."], "ground_state": {"method": "r²SCAN", "program": "dft", "energy_above_hull_meV_per_atom": 24, "magnetic_order": "none"}, "notes_on_the_results": {"notes": ["With an eighth of the points on the mesh for the Fermi surface, λ comes out 2% lower. The full mesh's density of states is within 3% of the converged one. The phonons' own mesh wasn't refined. The phonons were calculated directly at none of the wavevectors that would double the primitive cell, so an instability there could be missed."]}, "run_times": {"this_property": ["r²SCAN single point (4 atoms, 180 k-points): 5 s on 4 vCPUs (AMD EPYC).", "r²SCAN relaxation (4 atoms, 567 k-points, 4 steps): 10 s on 4 vCPUs (AMD EPYC).", "r²SCAN relaxation (4 atoms, 3,328 k-points, 4 steps): 6 s on 16 vCPUs (AMD EPYC).", "r²SCAN DFPT electron–phonon coupling with its ground state, Boltzmann resistivity and Eliashberg equations (4 atoms, 9×9×9 k-mesh, 3×3×3 q-mesh, 20×20×20 fine k- and q-mesh): 8.3 min on 16 vCPUs (AMD EPYC).", "Together these used 2.3 vCPU-hours."]}}